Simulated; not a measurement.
{"formula": "YbCl3", "space_group": "P4_2/mnm", "property": "relaxed structure and formation energy", "method": {"name": "r²SCAN+rVV10", "program": "our DFT code", "known_error": "On compounds with a large volume per atom in our tests, it missed measured formation enthalpies by 0.06 eV per atom and volumes by 1.7% on average. Its competing phases and elements may have used any of our builds. Put on one zero, their energies agreed within 0.13 meV per atom in nine of ten, but about one magnetic run in fifty ended in another state."}, "notes": ["A learned potential took the relaxation's first steps, and DFT finished it. No distortion of lower symmetry was looked for, except any that an order of spins or orbitals brings, so the crystal may be unstable against one.", "The values with spin–orbit coupling rest on a further run, with no atom moved and the spins started along c. All the others leave it out. In our tests on six compounds, our DFT code and VASP differed by 0.01 eV per atom on average in the coupling's effect on the formation energy.", "The hull is built from a list of measured and predicted phases of these elements, in the same method. Most of those were relaxed by a learned potential and then loosely by DFT, which in a few left the potential's cell as it was.", "A label such as Cl1 counts that element's sites, in the structure's order.", "The formation energy is relative to fcc Yb and Cl₂ molecules.", "r²SCAN binds trivalent Yb too weakly, by about 0.6 eV for each Yb atom beyond its usual error, and divalent YbCl₂ by 0.4, in our tests against measurement. It also puts Yb's filled 4f levels too high, which narrows the gap of a compound of divalent Yb or closes it.", "Beside the open 4f shell of trivalent Ce, Eu or Yb, the gap in r²SCAN+rVV10 usually opens at the 4f levels, and was 4 to 8 times too narrow in our tests on five oxides.", "r²SCAN+rVV10 can choose the wrong magnetic order, or give one to a crystal that really has none."], "caution": "Some of these results are doubtful; see the notes after them.", "values": {"formation_energy_eV_per_atom": -2.388, "energy_above_hull_meV_per_atom": 13, "cohesive_energy_eV_per_atom": 3.93, "band_gap_eV": 0.46, "gap_is_direct": false, "least_direct_gap_eV": 0.51, "density_g_per_cm3": 4.23, "volume_Å3_per_atom": 27.4, "magnetic_order": "antiferromagnetic", "kind_of_order_is_decided_in_this_method": false, "net_moment_μB_per_formula_unit": 0.0, "formation_energy_with_spin_orbit_eV_per_atom": -2.414, "band_gap_with_spin_orbit_eV": 0.47, "dimensions_of_bonding": 3, "is_polar": false, "nearest_neighbours_Å": {"Yb–Cl": 2.59}, "neighbours": {"Yb": "6 Cl (2 at 2.59 and 4 at 2.60 Å) [YbCl₆ octahedron, angles 82 to 96°]", "Cl1": "2 Yb at 2.60 Å (98° apart)", "Cl2": "2 Yb at 2.59 and 2.60 Å (132° apart)"}, "shortest_distances_of_other_pairs_Å": {"Yb–Yb": 3.91}, "lowest_mixture_of_other_formulas": [{"formula": "Yb6Cl13", "space_group": "C2/c", "share_of_atoms": 0.792, "formation_energy_eV_per_atom": -2.74, "structure_is_from": "the Materials Project"}, {"formula": "Cl2", "space_group": "Cmce", "share_of_atoms": 0.208, "formation_energy_eV_per_atom": -0.207, "structure_is_from": "the Materials Project"}], "energy_above_that_mixture_meV_per_atom": -175}, "measured": ["Measured on YbCl3 (monoclinic, C2/m): density 4.06 g/cm³ (298 K, X-ray density).", "Measured on YbCl3 (monoclinic, C2/m): density 3.98 g/cm³.", "Measured on YbCl3 (C2/m): formation enthalpy -224 kcal/mol.", "Measured on YbCl3 (monoclinic AlCl3 type, C2/m): formation enthalpy -960 kJ/mol (298 K, calorimetry).", "Measured on YbCl3 (γ): formation enthalpy -228.7 kcal/mol (298 K)."], "structure": {"cell": {"a": 6.187, "c": 11.452}, "sites": [["Yb", "4e", 0, 0, 0.1707], ["Cl", "4f", 0.1959, 0.1959, 0], ["Cl", "8j", 0.2026, 0.2026, 0.3357]], "relaxed_in": "r²SCAN+rVV10", "before_relaxation": {"source": "a guess, made by putting other elements into another crystal's structure, and relaxing or resizing it with learned potentials", "space_group": "P4_2/mnm", "cell": {"a": 6.34, "c": 11.478}, "sites": [["Yb", "4e", 0, 0, 0.1716], ["Cl", "4f", 0.1902, 0.1902, 0], ["Cl", "8j", 0.2076, 0.2076, 0.3305]]}}, "notes_on_the_results": {"notes": ["Through its 6 Cl, Yb shares an edge with 1 Yb, and corners with 4 Yb (Yb–Cl–Yb 132°).", "The crystal lies 13 meV per atom above another structure of this formula, one built by analogy with a form of YCl₃, in space group C2/m. That structure has a formation energy of −2.401 eV per atom and 28.4 Å³ per atom, and is listed with 8 atoms in its primitive cell. On its own mesh of k-points, that structure's gap is 0.7 eV in r²SCAN+rVV10 (a full calculation may find another magnetic order, and a gap that differs by about 1 eV).", "The relaxed crystal is itself among the listed phases, one built by analogy with a form of TbCl₃.", "The magnetic order is undecided, since the lowest states are too close to rank with confidence.", "The gap depends on the order: in r²SCAN+rVV10 and on the same k-points, another state, with a net moment of 1.0 μB per formula unit, has a gap that is 0.10 eV narrower.", "The band gap is indirect, from Γ to a point near k = (0.25, 0.25, 0). The least direct gap lies at Γ. Here k is in the reciprocal axes of the conventional cell."]}, "run_times": {"relaxation_and_ground_state": ["The learned potential PET-MAD, first guess at the structure, which DFT may not use (16 atoms): 16 s on 4 vCPUs (AMD EPYC).", "Our DFT code, r²SCAN+rVV10 single point, 8 runs (16 atoms): from 15 s (36 k-points, light settings) to 45 s (36 k-points, spin-polarised, light settings) on 4 vCPUs (Intel Xeon), summing to 3.9 min.", "Our DFT code, r²SCAN+rVV10 single point, 8 runs (spin-polarised): from 12 s to 42 s (both of those: 16 atoms, 100 k-points) on 16 vCPUs (Intel Xeon), summing to 3.2 min.", "Our DFT code, r²SCAN+rVV10 relaxation (16 atoms, 72 k-points, spin-polarised, 6 steps): 14 s on 16 vCPUs (AMD EPYC).", "Our DFT code, r²SCAN+rVV10 single point with band energies, 3 runs (16 atoms, spin-polarised): from 12 s (36 k-points, bands at 13 k-points) to 53 s (100 k-points, bands at 59 k-points) on 16 vCPUs (Intel Xeon), summing to 95 s.", "Our DFT code, r²SCAN+rVV10+SOC single point with band energies (16 atoms, 36 k-points, bands at 13 k-points): 61 s on 16 vCPUs (Intel Xeon).", "Together these used 1.9 vCPU-hours."]}}